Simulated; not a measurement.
{"formula": "MgCoNiGa", "space_group": "F-43m", "property": "plasma frequency and Fermi velocity", "method": {"name": "r²SCAN", "program": "The DFT code and BoltzTraP2 26.3.1", "known_error": "In our tests on 28 metals, its plasma frequencies missed the measured ones by 13% in the median and were mostly too high, most of all in the magnets Fe and FeSn, at 1.7 and 2.6 times the measured."}, "notes": ["BoltzTraP2 interpolated the bands from 189 irreducible k-points. The sums over the Fermi surface are at 300 K, without spin–orbit coupling, averaged over magnetic domains. The plasma frequency is Drude's, unscreened. All electrons are taken to have one mean free path λ, which isn't calculated. Correlations that make electrons heavier are left out.", "These are the figures of the magnetic order that is given, and can change much with that order.", "The remaining notes are on the crystal's structure and ground state.", "r²SCAN puts the magnetic metals Cr, Fe and Co too low in energy beside many of their compounds, so one that has been made can seem unstable, most of all where that element is among its competing phases.", "r²SCAN can give a metal moments that are too large, or that the real one lacks, and can choose the wrong order."], "values": {"plasma_frequency_eV": 4.5, "rms_fermi_velocity_1e5_m_per_s": 5.75, "resistivity_times_mean_free_path_1e-16_ohm_m2": 14.4}, "structure": {"cell": {"a": 5.863}, "sites": [["Mg", "4a", 0, 0, 0], ["Co", "4c", 0.25, 0.25, 0.25], ["Ni", "4d", 0.75, 0.75, 0.75], ["Ga", "4b", 0.5, 0.5, 0.5]], "relaxed_in": "r²SCAN", "starting_structure": "a calculated one from the Open Quantum Materials Database"}, "ground_state": {"method": "r²SCAN", "program": "dft", "energy_above_hull_meV_per_atom": 94, "magnetic_order": "antiferromagnetic"}, "notes_on_the_results": {"notes": ["On their own k-mesh, these sums have 0.30 states per eV and atom at the Fermi level."]}, "run_times": {"this_property": ["r²SCAN single point with band energies, 3 runs (8 atoms, 864 k-points, spin-polarised): from 14 s (bands at 84 k-points) to 26 s (bands at 320 k-points) on 16 vCPUs (AMD EPYC), summing to 63 s.", "BoltzTraP2, band interpolation and Boltzmann transport, 2 runs (8 atoms, 10 bands): 9 s (189 irreducible k-points) and 11 s (84 irreducible k-points) on 4 vCPUs (AMD EPYC).", "Together these used 18 vCPU-minutes."]}}